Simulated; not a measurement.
{"formula": "Y2Zn2Ge3", "space_group": "Cmcm", "property": "electric field gradients and quadrupole couplings", "method": {"name": "r²SCAN", "program": "dft", "known_error": "In our tests on 74 crystals, 83 quadrupole couplings of various elements lay typically 10% from the measured ones, and within 25% four times in five, though small ones can be far off."}, "notes": ["The gradients are for atoms at rest. Vzz is the tensor's principal value of largest size. A coupling is the size of eQVzz/h, for the isotope's tabulated quadrupole moment Q (Stone, IAEA, INDC(NDS)-0833, 2021). A site's number counts its element's sites in the structure's order."], "caution": "Some of these results are doubtful; see the notes after them.", "values": {"sites": {"Y1": {"Vzz_1e21_V_per_m2": 7.82, "asymmetry": 0.3}, "Y2": {"Vzz_1e21_V_per_m2": -4.51, "asymmetry": 0.25}, "Zn": {"Vzz_1e21_V_per_m2": 3.24, "asymmetry": 0.76, "Vzz_axis": "at 50° to its shortest bond (to Ge)", "isotope": "67Zn", "quadrupole_coupling_size_MHz": 9.55, "highest_NQR_line_MHz": 2.63}, "Ge1": {"Vzz_1e21_V_per_m2": 1.64, "asymmetry": 0.54, "isotope": "73Ge", "quadrupole_coupling_size_MHz": 7.76, "highest_NQR_line_MHz": 1.26}, "Ge2": {"Vzz_1e21_V_per_m2": -9.64, "asymmetry": 0.75, "isotope": "73Ge", "quadrupole_coupling_size_MHz": 45.7, "highest_NQR_line_MHz": 7.26}}}, "structure": {"cell": {"a": 4.186, "b": 20.156, "c": 6.615}, "sites": [["Y", "4c", 0, 0.035, 0.25], ["Y", "4c", 0, 0.8447, 0.25], ["Zn", "8f", 0, 0.3103, 0.5513], ["Ge", "4c", 0, 0.2206, 0.25], ["Ge", "8f", 0, 0.4312, 0.0569]], "relaxed_in": "r²SCAN", "starting_structure": "a calculated one from the Alexandria database"}, "ground_state": {"method": "r²SCAN", "program": "dft", "energy_above_hull_meV_per_atom": 116, "magnetic_order": "none"}, "notes_on_the_results": {"notes": ["At Y1, Y2, Ge1 and Ge2, a coarser mesh of k-points may change the gradient by up to a quarter, or by 0.04 × 10²¹ V/m² where it is small."]}, "run_times": {"this_property": ["r²SCAN single point with electric field gradients, 2 runs (14 atoms): 16 s (320 k-points) and 51 s (750 k-points) on 16 vCPUs (Intel Xeon)."]}}